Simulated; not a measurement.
{"title": "Diffusion of Cr through Ta₂AlC, by Al vacancies", "series": ["Cr in conducting carbides, on a metal's site", "Guests in Ta₂AlC, on the Al site"], "method": "Plane-wave PAW DFT in our DFT code, in a neutral periodic cell of the ideal crystal, of fixed size, at 0 K, with no zero-point energy or spin–orbit coupling. The learned potential PET-OMat-S 1.0 proposed starting structures, and gives none of the values. r²SCAN relaxed them with quicker settings: a 2×2×2 k-mesh, a smearing of 0.2 eV, coarser grids, larger cores for a host's late metals, and plane waves that fade out around 390 eV. r²SCAN's energies are single points at those structures, on a 6×6×5 mesh (interpolated from a coarser one) with that cutoff at 510 eV and a search for lower electronic and magnetic states, and are extrapolated from a smearing of 0.1 eV to none. PBEsol, RPBE and optB86b-vdW gave single points on the coarse mesh, with spin only where r²SCAN has moments and with those structures stretched to each one's own lattice, and take r²SCAN's correction for the mesh. As a second code, VASP repeated r²SCAN's single points on the coarse mesh, at 600 eV and with its own PAW datasets, and takes the same correction. It's left out where its run seems to have lost the guest's moment, or didn't converge. Tantalum has 13 valence electrons.", "search": "The potential found 11 forms and tried 38 paths between them. r²SCAN then made 15 relaxations, screened the saddles that could matter by single points, and made 5 climbing-image elastic bands, from bent starts. No saddle's vibrations were calculated. The search allows one vacancy, within 6.1 Å of the guest, and at most one host atom on a wrong site, so it leaves out clusters of vacancies. This is diffusion through the perfect lattice, while in a real film grain boundaries are often much faster.", "definitions": "The migration barrier is the highest saddle of the lowest path found on which the guest can travel without end, over the defect's lowest form. The pair has to travel as a whole, so the vacancy must also get round the guest, or leave it and come back. A binding energy is positive where the two attract. The activation energies are the highest saddle over the lone guest on its site, with and without the cost of making the vacancy, and hold at low temperature while few guests are paired. But where a vacancy costs less than the binding energy, most guests on these sites are paired in equilibrium, so the one with equilibrium vacancies counts from the pair, and equals the migration barrier. Clusters aren't allowed for. A guest that prefers another sort of site has to pay that difference too. A removed host atom joins its own pure element (body-centred cubic Ta; face-centred cubic Al; diamond), so energies for different sites aren't for one equilibrium. A relaxation volume is by how much the defect would swell the crystal at a fixed shape (which the bulk modulus also assumes), and directions are on the conventional cell's three axes.", "known_errors": "Against measurements, the main method's activation energies with equilibrium vacancies, taken at a pure element's chemical potential or midway between the two and not at these records' narrower limits, were 51% off on average (2.25 eV, and at worst 101% too high, for Mo in MoSi₂) for 10 cases in TiC, ZrC, NbC, NiAl, MoSi₂, TiSi₂, CoSi₂ and TiN, and 9 were too high. That misses our mark for the values. The other functionals erred alike. The cell's size and the search's limits explain a part. The rest, which wasn't tested, is probably that real samples are off stoichiometry, and diffuse by clusters of defects or along boundaries. So diffusion in a real film may be many decades faster. The barrier wasn't checked apart from the other terms. In tests, a final mesh 1.6 times as dense moved 9 barriers by 0.01 eV on average (0.4% of their size, and 0.03 eV at most), and 21 vacancies' formation energies by 0.03 eV on average (1.4% of their size, and 0.13 eV at most). Cells of twice the size moved 14 barriers by 0.09 eV on average (3.0% of their size, and 0.39 eV at most), and 12 vacancies' formation energies by 0.07 eV on average (2.3% of their size, and 0.29 eV at most). VASP in our DFT code's place moved 7 barriers by 0.01 eV on average (0.3% of their size, and 0.02 eV at most), and 4 vacancies' formation energies by 0.01 eV on average (0.3% of their size, and 0.02 eV at most). The search can miss a lower path or form. Of 53 routes that a test searched again, twice as hard and with other potentials, 4 ended with a saddle or a resting form over 0.1 eV lower, and 2 with one that much higher, by up to 23% of the barrier. Binding energies are less sure in proportion. The denser mesh moved 7 of them by 0.03 eV on average (9% of their size, and 0.06 eV at most), and the larger cells moved 10 by 0.04 eV (10%, and 0.14 eV at most).", "host": {"name": "Ta₂AlC", "structure": "layered MAX phase", "space_group": "P6_3/mmc (194)", "r²SCAN lattice constants, Å": [3.076, 3.076, 13.93], "r²SCAN bulk modulus, GPa": 205, "supercell": "128 sites, at least 12.3 Å from their images", "formation energy, eV per atom": {"r²SCAN": -0.62, "PBEsol": -0.58, "RPBE": -0.56, "optB86b-vdW": -0.57, "r²SCAN in VASP": -0.62}}, "values": {"migration barrier, eV": {"r²SCAN": 0.94, "PBEsol": 0.93, "RPBE": 0.88, "optB86b-vdW": 0.89}, "vacancy's formation energy, eV": {"against pure Al": {"r²SCAN": 2.94, "PBEsol": 3.01, "RPBE": 2.71, "optB86b-vdW": 2.92, "r²SCAN in VASP": 2.94}}, "activation energy with equilibrium vacancies, eV": {"against pure Al": {"r²SCAN": 4.01, "PBEsol": 4.0, "RPBE": 3.68, "optB86b-vdW": 3.89}}, "binding energy of the lowest pair, eV": {"r²SCAN": -0.13, "PBEsol": -0.06, "RPBE": -0.08, "optB86b-vdW": -0.08}, "activation energy at a fixed concentration of vacancies, eV": {"r²SCAN": 1.06, "PBEsol": 0.99, "RPBE": 0.97, "optB86b-vdW": 0.98}, "r²SCAN binding energy of a pair 5.33 Å apart, eV": -0.13, "the path's highest hop that moves the guest": {"in which": "the guest moves 3.11 Å", "its top over the lowest pair, eV": {"r²SCAN": 0.94, "PBEsol": 0.93, "RPBE": 0.88, "optB86b-vdW": 0.89}}, "directions": "That barrier is for travel within the (0 0 1) plane or any equivalent. No way in all three dimensions was established. A vacancy that goes further than 6.1 Å from the guest wasn't tried, and might open more directions at that barrier.", "agreement": "r²SCAN, PBEsol, RPBE and optB86b-vdW put the migration barrier from 0.88 to 0.94 eV, a spread of 6% of r²SCAN's value."}, "rates": {"about": "Each is log₁₀ of a rate in s⁻¹, as ν exp(−E/kT) with that functional's energy. ν is 2.9 THz, the frequency in a sine-shaped well of the limiting hop's r²SCAN height, length and mass. That leaves out the entropy and the number of equivalent hops, which can add two or more decades, and an error of 0.1 eV is 0.75 decades at 400 °C.", "one pair's passages over the highest saddle": {"100 °C": {"r²SCAN": -0.2, "PBEsol": -0.1, "RPBE": 0.5, "optB86b-vdW": 0.4}, "400 °C": {"r²SCAN": 5.4, "PBEsol": 5.5, "RPBE": 5.8, "optB86b-vdW": 5.8}, "800 °C": {"r²SCAN": 8.1, "PBEsol": 8.1, "RPBE": 8.3, "optB86b-vdW": 8.3}}}, "the lowest form, in r²SCAN": {"form": "The guest is on a site of Al, 0.02 Å from its centre. Empty site: Al (5.3 Å from the guest).", "guest's nearest atoms' distances, Å": {"Ta": [2.86, 2.86, 2.87, 2.88, 2.88, 2.88], "Al": [3.0, 3.0, 3.04, 3.04, 3.06, 3.06]}, "guest's moment, μB": 3.27, "relaxation volume, Å³": 1.2, "atoms around the guest (x y z from it, Å)": "Ta -1.53 0.88 -2.25; Ta -1.53 0.88 2.25; Ta 1.55 0.87 -2.26; Ta 1.55 0.87 2.26; Ta 0.01 -1.79 2.26; Ta 0.01 -1.79 -2.26; Al -1.47 -2.61 0.00; Al 1.52 2.58 0.00; Al 3.04 0.01 0.00; Al 1.51 -2.64 0.00; Al -1.58 2.62 0.00; Al -3.06 0.06 0.00"}, "the highest saddle, in r²SCAN": {"on a hop in which": "the guest moves 3.11 Å", "guest's nearest atoms' distances, Å": {"Al": [2.55, 2.8], "Ta": [2.61, 2.62, 3.06, 3.06, 3.06, 3.07]}, "guest's Bader charge, e": 0.03, "guest's Bader volume, Å³": 17.3, "guest's moment, μB": 3.38, "relaxation volume, Å³": 2.5, "atoms around the guest (x y z from it, Å)": "Al -2.20 1.29 0.00; Ta 1.05 -0.60 2.32; Ta 1.05 -0.60 -2.32; Al 2.43 -1.39 0.00; Ta -2.03 -0.56 2.22; Ta -2.03 -0.56 -2.22; Ta -0.52 2.05 2.22; Ta -0.52 2.05 -2.22"}, "path": {"about": "Energies here are r²SCAN's with the quicker settings, over form A, which is the lowest with the final ones. These hops can be repeated without end, and each round advances the guest by 2.66 Å along [1 2 0] on average.", "forms": {"A": {"energy, eV": 0.0, "form": "The guest is on a site of Al, 0.02 Å from its centre. Empty site: Al (5.3 Å from the guest)."}, "B": {"energy, eV": 0.06, "form": "The guest is on a site of Al, 0.03 Å from its centre. Empty site: Al (3.1 Å from the guest)."}}, "hops": [{"from": "A", "to": "B", "in which": "an atom of Al moves 2.93 Å", "top, eV": 0.72}, {"from": "B", "to": "B", "in which": "the guest moves 3.11 Å", "top, eV": 0.93}, {"from": "B", "to": "B", "in which": "an atom of Al moves 2.8 Å", "top, eV": 0.44}, {"from": "B", "to": "A", "in which": "an atom of Al moves 2.93 Å", "top, eV": 0.72}]}, "run_times": ["r²SCAN relaxation of the perfect supercell, in our DFT code (128 atoms): 80 s on 16 vCPUs (AMD EPYC).", "r²SCAN single points at the full cutoff, on the fine mesh with a search for lower electronic states, and on the coarse mesh, in our DFT code, 2 runs (127 to 128 atoms): 576 to 598 s each on 32 vCPUs (AMD EPYC, Intel Xeon).", "single points in PBEsol, RPBE, optB86b-vdW, in our DFT code, 2 runs (127 to 128 atoms): 122 to 253 s each on 8 vCPUs (AMD EPYC).", "relaxations of a reference crystal or molecule in each functional, in our DFT code, 10 runs (1 to 8 atoms): 5 to 56 s each on 8 vCPUs (AMD EPYC, Intel Xeon).", "a search for forms and paths with the learned potential PET-OMat-S 1.0, which only proposes structures (127 atoms): 373 s on 8 vCPUs (Intel Xeon).", "a stretch of the search for the lowest path, which is many r²SCAN relaxations and elastic bands, in our DFT code (127 atoms): 365 s on one H100.", "r²SCAN single points at the full cutoff, on the fine mesh with a search for lower electronic states, and on the coarse mesh, in our DFT code, 5 runs (127 to 128 atoms): 34 to 48 s each on one H100.", "single points in PBEsol, RPBE, optB86b-vdW, in our DFT code, 2 runs (127 to 128 atoms): 47 to 100 s each on one H100.", "a search for single sites' forms with the learned potential PET-OMat-S 1.0, which only proposes structures, 2 runs (127 to 128 atoms): 72 to 206 s each on 4 vCPUs (AMD EPYC).", "r²SCAN relaxations of one site, in our DFT code, 2 runs (127 to 128 atoms): 257 to 351 s each on 8 vCPUs (AMD EPYC, Intel Xeon 6975P-C)."]}